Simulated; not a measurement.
{"formula": "Ba6AgN", "space_group": "R-3", "property": "Bader charges", "method": {"name": "r²SCAN, with Bader's analysis of the density", "program": "our DFT code", "known_error": "In our tests on over 100 crystals, our DFT code's and VASP's mean charges of an element differed by 0.01 e in the median, and by about 0.3 e at most, in perchlorates, where our DFT code's match a calculation with all the electrons."}, "notes": ["A Bader charge is not an oxidation state: in a salt it's usually smaller, and in an alloy it also counts how the atoms share the space.", "Our own script averages the atoms' charges, and gives any maximum of the density on a bond between two like atoms of a non-metal or metalloid to those atoms.", "The remaining notes are on the crystal's structure and ground state.", "r²SCAN can give a metal moments that are too large, or that the real one lacks, and can choose the wrong order."], "caution": "Some of these results are doubtful; see the notes after them.", "values": {"mean_charges_e": null}, "structure": {"cell": {"a": 7.73, "c": 21.869}, "sites": [["Ba", "18f", 0.004, 0.2952, 0.4248], ["Ag", "3a", 0, 0, 0], ["N", "3b", 0, 0, 0.5]], "relaxed_in": "r²SCAN", "starting_structure": "a calculated one from the Alexandria database"}, "ground_state": {"method": "r²SCAN", "program": "our DFT code", "energy_above_hull_meV_per_atom": 61, "magnetic_order": "ferromagnetic", "kind_of_order_is_decided_in_this_method": false}, "notes_on_the_results": {"notes": ["A run for this analysis departs from the ground state's: a moment differs by 0.15 μB. So one of the two isn't converged, or they are in different states. For that reason its figures, which follow, don't count as the crystal's values.", "Bader charges, in e, as each element's mean: Ba +0.58, Ag −1.58 and N −1.90.", "The atoms' regions have mean volumes, in Å³, of: Ba 50.3, Ag 53.9 and N 21.7.", "The remaining notes are on the crystal's structure and ground state.", "The magnetic order is undecided, since no order with opposed spins was tried."]}, "run_times": {"this_property": ["Our DFT code, r²SCAN single point with Bader charges, 2 runs (8 atoms, 320 k-points, spin-polarised): 99 s to 2.0 min each on 16 vCPUs."]}}